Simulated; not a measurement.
{"formula": "KBiS2", "space_group": "R-3m", "property": "point defect", "of": {"defect": "Bi on S's site"}, "method": {"name": "HSE06 supercell at one k-point, with the atoms held where r²SCAN+rVV10 left them after a search in PBEsol, and corrected for its size", "program": "VASP 6.6.1, with our DFT code for the band gap and the permittivities, and pydefect 0.10.1 for the correction"}, "notes": ["Charges from +3 to −1 were calculated, in a supercell of 48 atoms whose images lie 11.3 Å apart. There, at one mean-value k-point, away from Γ, VASP relaxed 19 defect structures with PBEsol, and then, with r²SCAN+rVV10, the best at each charge that the defect held. A relaxation stops, often at its first step in the second functional, once it is predicted to gain under 4 meV more in the first or 8 meV in the second, and that gain is counted. One that runs out of steps may have up to 50 meV left. The size correction (after Kumagai and Oba) uses a static permittivity of 8 to 60 by axis.", "Only the nearest neighbours are listed, so longer bonds may be left out.", "The remaining notes are on the crystal's structure and ground state.", "Without spin–orbit coupling, the gap in r²SCAN+rVV10 of a compound of Pb, Bi or Po can be far wider than the real one, as it is in PbTe and Bi₂Te₃.", "With spin–orbit coupling a gap in r²SCAN+rVV10 is usually too narrow, so it needn't be nearer the real one than the gap without."], "caution": "Some of these results are doubtful; see the notes after them.", "values": {"host_band_gap_eV": 2.14, "stable_charges": [3, -1], "further_charges_may_be_stable": true, "transition_levels": [{"charges": "+3/-1", "above_valence_band_eV": 1.02, "below_conduction_band_eV": 1.12}]}, "structure": {"cell": {"a": 4.105, "c": 22.032}, "sites": [["K", "3a", 0, 0, 0], ["Bi", "3b", 0, 0, 0.5], ["S", "6c", 0, 0, 0.2382]], "relaxed_in": "r²SCAN+rVV10", "starting_structure": "a measured one from the Crystallography Open Database"}, "ground_state": {"method": "r²SCAN+rVV10", "program": "our DFT code", "energy_above_hull_meV_per_atom": 0, "magnetic_order": "none"}, "notes_on_the_results": {"notes": ["VASP then ran HSE06 on five of the defect's structures and on the perfect cell, with the atoms held. Those are the states that were stable in r²SCAN or might become so, and the hybrid hasn't tested any other charge. The valence-band top is the perfect cell's highest level, moved by r²SCAN's step from its k-point to the true top, and the gap of 2.1 eV is HSE06's by our DFT code. These values leave out spin–orbit coupling, which narrows the ground state's gap by 0.55 eV.", "As the Fermi level rises through the gap, the defect's charge goes from +3 to −1. (+3/−1) lies 1.02 eV above the valence-band top and 1.12 eV below the conduction-band bottom. It takes more than one electron at once (negative U), and there the charge +2 lies 0.04 eV higher, +1 lies 0.11 eV higher and 0 lies 0.01 eV higher.", "Counting from the valence-band top, the study from r²SCAN+rVV10's energies, in the same gap, has (+3/+1) at 0.88 eV; (+1/0) at 0.95 eV; (0/−1) at 1.04 eV.", "At a charge of −1, it has 3 Bi at 3.02 Å and 3 K at 3.25 Å, where S had 3 Bi at 2.85 Å and 3 K at 3.16 Å, and lies 0.3 Å off the site. At a charge of +3, it has 2 S at 2.64 Å, 1 K at 3.05 Å and 1 Bi at 3.07 Å, where S had 3 Bi at 2.85 Å and 3 K at 3.16 Å (of which 2 K are now 3.66 to 3.91 Å away and 2 Bi are now 3.24 to 4.24 Å away), and lies 1.3 Å off the site, and one K atom has moved 0.8 Å away from the defect's site.", "In r²SCAN another spin lay about as low at a charge of +1. The hybrid wasn't run with that spin, so such a charge may be more stable than it seems here.", "The remaining notes are on the crystal's structure and ground state.", "Learned potentials relaxed some other structures of this formula and put them higher, and DFT didn't calculate them, so one may still be lower."], "on_the_method": {"known_error": "This sort of defect wasn't checked systematically, but donors' levels deeper than 0.1 eV were 0.3 eV from measured ones on average, and anion vacancies' 0.5 eV."}}, "run_times": {"this_property": ["Our DFT code, r²SCAN single point, 2 runs (4 atoms): 4 s (100 k-points) and 6 s (392 k-points) on 4 vCPUs (AMD EPYC).", "Our DFT code, r²SCAN single point with band energies, 4 runs (4 atoms, 100 k-points): from 4 s (bands at 15 k-points) to 7 s (bands at 69 k-points) on 4 vCPUs (AMD EPYC), summing to 22 s.", "Our DFT code, HSE06 single point with band energies (4 atoms, 100 k-points, bands at 5 k-points): 34 s on 16 vCPUs (AMD EPYC).", "Our DFT code, r²SCAN single point with band energies (4 atoms, 196 k-points, bands at 4 k-points): 7 s on 4 vCPUs (AMD EPYC).", "Our DFT code, r²SCAN DFPT Γ-point phonons, permittivity and Born charges with their ground state (4 atoms, 196 k-points, further k-points of its own for the field's response): 22 s on 4 vCPUs (AMD EPYC).", "Our DFT code, r²SCAN DFPT Γ-point phonons with their ground state (4 atoms, 578 k-points): 13 s on 16 vCPUs (AMD EPYC).", "pydefect, finite-size charge corrections, 26 runs: 2 to 3 s each on 4 vCPUs, summing to 61 s.", "Its runs, timed or not, include those on the perfect crystal, and the semilocal search for the defect's structures."]}}